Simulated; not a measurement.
{"formula": "Pt2SbTe3", "space_group": "P-3m1", "property": "band gap", "method": {"name": "HSE06, without phonons or spin–orbit coupling, but for the values that name the coupling", "program": "dft", "known_error": "In our tests HSE06 closed several narrow gaps, of up to 0.3 eV, and an optical one of 0.75 eV. A zero can also be false where the real crystal has a lower symmetry."}, "notes": ["The calculation keeps the crystal's symmetry, so it could miss a gap that needs orbitals or charges to order, or atoms to pair."], "values": {"band_gap_eV": 0.0, "band_gap_with_spin_orbit_eV": 0.0}, "structure": {"cell": {"a": 8.087, "c": 5.18}, "sites": [["Pt", "1a", 0, 0, 0], ["Pt", "3e", 0.5, 0, 0], ["Sb", "2d", "1/3", "2/3", 0.2723], ["Te", "6i", 0.1702, 0.8298, 0.7433]], "relaxed_in": "r²SCAN+rVV10", "starting_structure": "a calculated one from the Alexandria database"}, "ground_state": {"method": "r²SCAN+rVV10", "program": "dft", "energy_above_hull_meV_per_atom": 42, "band_gap_eV": 0.0, "band_gap_with_spin_orbit_eV": 0.0, "magnetic_order": "none"}, "notes_on_the_results": {"notes": ["When HSE06 is made self-consistent with spin–orbit coupling, there is still no gap."]}, "run_times": {"this_property": ["HSE06 single point with band energies (12 atoms, 72 k-points, bands at 6 k-points): 70 s on 16 vCPUs (AMD EPYC).", "HSE06 single point (12 atoms, 72 k-points): 30 s on 16 vCPUs (AMD EPYC).", "r²SCAN+SOC single point with band energies (12 atoms, 112 k-points, with a search for the band edges over many further k-points): 19 s on 16 vCPUs (AMD EPYC).", "HSE06+SOC single point with band energies (12 atoms, 72 k-points, bands at 3 k-points): 4.6 min on 32 vCPUs (AMD EPYC).", "r²SCAN single point, 2 runs (12 atoms): 20 s (36 k-points) and 53 s (288 k-points) on 4 vCPUs (Intel Xeon).", "r²SCAN single point with band energies (12 atoms, 180 k-points, bands at 123 k-points): 16 s on 16 vCPUs (AMD EPYC).", "Together these used 3.2 vCPU-hours."]}}